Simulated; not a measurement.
{"formula": "TaMnRhGa", "space_group": "F-43m", "property": "effective masses", "method": {"name": "r²SCAN without spin–orbit coupling or phonons, as the bare bands' conductivity masses, averaged over each edge's carriers at 300 K", "program": "The DFT code and BoltzTraP2 26.3.1", "known_error": "We have no test on the edges of a gap that may lie between d levels, whose masses depend strongly on the functional."}, "notes": ["The distance to the next band is the least at one k-point, among the states within 0.1 eV of the edge.", "Spin–orbit coupling on its heavy atoms can change the masses markedly.", "Spin–orbit coupling splits a degenerate valence top, and in our tests on nine cubic crystals made the holes' density-of-states mass 1.8 times lighter.", "The remaining notes are on the crystal's structure and ground state.", "In an intermetallic compound, boride, carbide or silicide of a transition metal, the gap in r²SCAN can be too wide as well as too narrow."], "caution": "Some of these results are doubtful; see the notes after them.", "values": {"electron_mass_mₑ": 1.4, "electron_density_of_states_mass_mₑ": 2.9, "effective_density_of_conduction_states_at_300_K_per_cm3": 1.2e+20, "conduction_bottom_at": "X", "distance_to_the_next_conduction_band_eV": 0.05, "hole_mass_mₑ": 0.41, "hole_density_of_states_mass_mₑ": 0.81, "effective_density_of_valence_states_at_300_K_per_cm3": 1.8e+19, "valence_top_at": "Γ", "distance_to_the_next_valence_band_eV": 0.0}, "structure": {"cell": {"a": 6.056}, "sites": [["Ta", "4a", 0, 0, 0], ["Mn", "4c", 0.25, 0.25, 0.25], ["Rh", "4d", 0.75, 0.75, 0.75], ["Ga", "4b", 0.5, 0.5, 0.5]], "relaxed_in": "r²SCAN", "starting_structure": "a calculated one from the Open Quantum Materials Database"}, "ground_state": {"method": "r²SCAN", "program": "dft", "energy_above_hull_meV_per_atom": 89, "magnetic_order": "none"}, "notes_on_the_results": {"notes": ["Three bands meet at the valence top, to within 5 meV.", "The gap of these bands, 0.23 eV, is well under HSE06's with spin–orbit coupling, 0.75, but HSE06 can overstate the gaps of such compounds, so either may be the nearer."]}, "run_times": {"this_property": ["r²SCAN single point with band energies, 6 runs (4 atoms, 432 k-points): from 6 s (bands at 43 k-points) to 14 s (bands at 320 k-points) on 4 vCPUs (AMD EPYC), summing to 58 s.", "BoltzTraP2, band interpolation and Boltzmann transport (4 atoms, 6 bands, 462 irreducible k-points): 42 s on 4 vCPUs (AMD EPYC).", "Together these used 6.7 vCPU-minutes."]}}